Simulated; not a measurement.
{"formula": "Zr2SnSb2", "space_group": "P4/mbm", "property": "optical response and colour of a metal", "method": {"name": "r²SCAN", "program": "dft", "known_error": "In our tests on 21 metals, its reflectance near 633 nm missed the measured one by 4 percentage points in the median, but by 19 to 28 in copper, TiN and AuAl₂, and in an earlier test by 38 in VN."}, "notes": ["The spectrum is that of independent particles, without local fields or spin–orbit coupling. The free electrons' damping isn't calculated, but taken as 0.1 eV. The transitions between bands are smeared by 0.1 eV, and their lifetimes, which would smooth peaks and dips, are left out.", "A reflectance is a flat surface's at normal incidence, and the colour is that of its mirror reflection in daylight. They and ε are means over polarisations. The film is free-standing and has that mean ε, and the sunlight is AM1.5G. The sphere is far smaller than the wavelength, and a value for a range is a mean over photon energy. The dip is the lowest clear local minimum from 390 to 750 nm, and its place is only rough.", "The lowest plasmon is taken as the first energy at which ε₁ rises through zero with an ε₂ under 2, or under 5 if that zero is sharp. The strongest peak of energy loss can lie far higher. Over 8 eV ε₁ often grazes zero, so the plasmon can be many eV wide, and another zero could have counted. Its energy hasn't been tested against measurement."], "structure": {"cell": {"a": 7.847, "c": 3.905}, "sites": [["Zr", "4g", 0.1487, 0.6487, 0], ["Sn", "2a", 0, 0, 0], ["Sb", "4h", 0.3518, 0.8518, 0.5]], "relaxed_in": "r²SCAN", "starting_structure": "a calculated one from the Alexandria database"}, "values": {"unscreened_plasma_energy_of_free_electrons_eV": 3.03, "least_unscreened_plasma_energy_over_polarisations_eV": 2.7, "polarisation_of_plasmon_and_onset": "along c", "lowest_plasmon_eV": 16.42, "interband_onset_eV": null, "reflectance_percent": {"450 nm": 50, "550 nm": 47, "633 nm": 51, "650 nm": 51}, "permittivity_at_633_nm": {"ε1": 5.7, "ε2": 21}, "dip_in_reflectance": {"wavelength_nm": 540, "reflectance_percent": 46}, "interband_ε2": {"0.5 eV": 43, "0.75 eV": 32, "1 eV": 23, "1.25 eV": 25, "1.5 eV": 25, "2 eV": 20, "3 eV": 19, "5 eV": 11}, "colour_CIELAB": {"L*": 75, "a*": 3, "b*": -2, "C*": 4}, "sunlight_absorbed_by_an_opaque_piece_percent": 47, "daylight_through_a_10_nm_film_percent": 24, "width_of_hyperbolic_range_eV": 0.0, "absorption_of_a_small_sphere_in_water_um2_per_um3": {"400 to 700 nm": 11, "700 to 1350 nm": 4.9}, "mean_interband_ε2_from_800_to_2500_nm": 28}, "ground_state": {"method": "r²SCAN", "program": "dft", "energy_above_hull_meV_per_atom": 102, "magnetic_order": "none"}, "notes_on_the_results": {"notes": ["The free electrons' plasma energy is 3.03 eV (2.7 across c and 3.6 along c). The plasmon is given for light polarised along c, where the crystal conducts best. That polarisation's ε₁ first rises through zero at 1.44 eV, but with an ε₂ of 21 that is too damped to count as a plasmon. The lowest zero that is sharp, or has little loss, is the plasmon at 16.42 eV.", "For light polarised along c, the ε₂ of the transitions between bands is already over 1 at 0.3 eV, the lowest energy that is looked at, so no onset is given. A clear window, in which it stays under 1 just above the plasmon, is looked for only where the plasmon lies under 5 eV.", "At 633 nm, depending on the polarisation, it reflects 53% across c and 47% along c, a contrast of 5 points by the unrounded values.", "The absorption of a small sphere of it in water has no strong, clear peak between 0.5 and 5 eV, but rises to 50 μm² per μm³ by 5 eV. The sphere's plasmon needs ε₁ near −3.5 and a small ε₂.", "From 0.61 eV to 1.43 eV, ε₁ is negative for one polarisation and positive for another, and that is the widest of several such stretches. But to count as hyperbolic it has to be larger in size than ε₂ in both, and no such range is 0.05 eV wide. Within that stretch it comes nearest at 0.94 eV, where ε is 12 + 26i across c and −11 + 23i along c."]}, "run_times": {"this_property": ["r²SCAN single point with independent-particle optics (10 atoms, 252 k-points, 63-point k-mesh for the optics, 158 bands, k·p interpolation between the k-points): 69 s on 4 vCPUs (AMD EPYC)."]}}